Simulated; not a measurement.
{"formula": "SrAu2In2", "space_group": "P4/nmm", "property": "relaxed structure and formation energy", "method": {"name": "r²SCAN", "program": "our DFT code", "known_error": "On alloys and other crystals with few anions or none in our tests, it missed measured formation enthalpies by 0.05 eV per atom and volumes by 1.5% on average. Its competing phases and elements may have used any of our builds. Put on one zero, their energies agreed within 0.13 meV per atom in nine of ten, but about one magnetic run in fifty ended in another state."}, "notes": ["A learned potential took the relaxation's first steps, and DFT finished it. No distortion of lower symmetry was looked for, except any that an order of spins or orbitals brings, so the crystal may be unstable against one.", "The values with spin–orbit coupling rest on a further run, with no atom moved. All the others leave it out. In our tests on six compounds, our DFT code and VASP differed by 0.01 eV per atom on average in the coupling's effect on the formation energy.", "The hull is built from a list of measured and predicted phases of these elements, in the same method. Most of those were relaxed by a learned potential and then loosely by DFT, which in a few left the potential's cell as it was.", "In our tests the cohesive energies of 22 transition metals missed by 0.4 eV per atom on average, and a compound carries its elements' errors in proportion.", "The states at the Fermi level are averaged over about 0.1 eV.", "A label such as Au1 counts that element's sites, in the structure's order.", "The formation energy is relative to fcc Sr (ferromagnetic in r²SCAN, unlike the real metal; the moments lower that metal by about 8 meV per Sr atom), fcc Au and tetragonal In."], "structure": {"origin_choice": 2, "cell": {"a": 4.723, "c": 11.218}, "sites": [["Sr", "2c", 0.25, 0.25, 0.2424], ["Au", "2a", 0.75, 0.25, 0], ["Au", "2c", 0.25, 0.25, 0.634], ["In", "2b", 0.75, 0.25, 0.5], ["In", "2c", 0.25, 0.25, 0.8748]], "relaxed_in": "r²SCAN", "before_relaxation": {"source": "a calculated one from the Alexandria database", "space_group": "P4/nmm", "origin_choice": 2, "cell": {"a": 4.739, "c": 11.485}, "sites": [["Sr", "2c", 0.25, 0.25, 0.2439], ["Au", "2a", 0.75, 0.25, 0], ["Au", "2c", 0.25, 0.25, 0.6372], ["In", "2b", 0.75, 0.25, 0.5], ["In", "2c", 0.25, 0.25, 0.8739]]}}, "values": {"formation_energy_eV_per_atom": -0.616, "energy_above_hull_meV_per_atom": 25, "cohesive_energy_eV_per_atom": 3.3, "band_gap_eV": 0.0, "states_at_fermi_level_per_eV_per_atom": 0.43, "unenhanced_sommerfeld_coefficient_mJ_per_K2_per_mol_of_atoms": 1.01, "density_g_per_cm3": 9.44, "volume_Å3_per_atom": 25.02, "magnetic_order": "none", "formation_energy_with_spin_orbit_eV_per_atom": -0.628, "band_gap_with_spin_orbit_eV": 0.0, "states_at_fermi_level_with_spin_orbit_per_eV_per_atom": 0.43, "dimensions_of_bonding": 3, "is_polar": false, "nearest_neighbours_Å": {"Au–In": 2.7, "Sr–In": 3.59}, "neighbours": {"Sr": "8 In (4 at 3.59 and 4 at 3.73 Å) and 8 Au (4 at 3.60 and 4 at 3.62 Å)", "Au1": "4 In at 2.75 Å, 4 Au at 3.34 Å and 4 Sr at 3.60 Å [distorted cuboctahedron]", "Au2": "5 In (1 at 2.70 and 4 at 2.80 Å) and 4 Sr at 3.62 Å", "In1": "4 Au at 2.80 Å, 4 In at 3.34 Å and 4 Sr at 3.73 Å [distorted cuboctahedron]", "In2": "5 Au (1 at 2.70 and 4 at 2.75 Å) and 4 Sr at 3.59 Å"}, "lowest_mixture_of_other_formulas": [{"formula": "Sr2Au3In4", "space_group": "P-62m", "share_of_atoms": 0.514, "formation_energy_eV_per_atom": -0.649, "structure_is_from": "the Materials Project"}, {"formula": "SrAu3In3", "space_group": "Pmmn", "share_of_atoms": 0.4, "formation_energy_eV_per_atom": -0.562, "structure_is_from": "the Materials Project"}, {"formula": "SrAu2", "space_group": "Imma", "share_of_atoms": 0.086, "formation_energy_eV_per_atom": -0.793, "structure_is_from": "the Materials Project"}], "energy_above_that_mixture_meV_per_atom": 10}, "measured": ["Measured on SrIn2Au2 (Pnma): volume 24.10 Å³/atom (273 K, diffraction)."], "notes_on_the_results": {"notes": ["The crystal lies 25 meV per atom above another structure of this formula, a measured one (COD 4308152) in space group Pnma. That structure has a formation energy of −0.641 eV per atom and 24.8 Å³ per atom, and is listed with 20 atoms in its primitive cell. On its own mesh of k-points, that structure's gap is zero in r²SCAN.", "The relaxed crystal is itself among the listed phases, one built by analogy with a form of SrAu₂Al₂.", "No lower state came from starting with parallel spins."]}, "run_times": {"relaxation_and_ground_state": ["The learned potential PET-MAD, first guess at the structure, which DFT may not use (10 atoms): 12 s on 4 vCPUs (AMD EPYC).", "Our DFT code, r²SCAN single point, 5 runs (10 atoms): from 14 s (128 k-points, light settings) to 30 s (128 k-points, spin-polarised, light settings) on 4 vCPUs (Intel Xeon), summing to 1.9 min.", "Our DFT code, r²SCAN relaxation (10 atoms, 144 k-points, 4 steps): 23 s on 4 vCPUs (Intel Xeon).", "Our DFT code, r²SCAN relaxation (10 atoms, 384 k-points, 5 steps): 18 s on 16 vCPUs (Intel Xeon).", "Our DFT code, r²SCAN single point with band energies (10 atoms, 196 k-points, bands at 101 k-points): 17 s on 16 vCPUs (Intel Xeon).", "Our DFT code, r²SCAN single point with density of states (10 atoms, 72 k-points, 576-point k-mesh for the density of states): 29 s on 4 vCPUs (Intel Xeon).", "Our DFT code, r²SCAN+SOC single point with density of states (10 atoms, 72 k-points, 576-point k-mesh for the density of states): 28 s on 16 vCPUs (Intel Xeon).", "Together these used 29 vCPU-minutes."]}}